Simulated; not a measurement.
{"formula": "WO3", "space_group": "P2_1/c", "property": "point defect", "of": {"defect": "interstitial Co"}, "method": {"name": "HSE06 supercell at one k-point, with the atoms relaxed from where r²SCAN left them after a search in PBEsol, and corrected for its size, with r²SCAN's changes of energy in a larger supercell of 160 atoms", "program": "VASP 6.6.1, with our DFT code for the band gap and the permittivities, and pydefect 0.10.1 for the correction", "known_error": "Twelve levels of V to Ni in five semiconductors, none an oxide or halide, lay 0.2 eV too near the valence band on average and up to 0.75; those tests had no larger supercell and no relaxation in the hybrid. This method failed a later check on impurities of many sorts, though it would have passed without the cases in Ge. It missed 11 of 52 measured levels, and we allowed at most a fifth. With each missed one put at a band edge, it was off by 17% of the gap on average, and a guess of mid-gap by 24%. That leaves out 54 more, which it hadn't settled or hadn't been run for. Of the 33 in hosts other than Ge it missed 2, and was off by 9%, against that guess's 24%."}, "notes": ["Charges from +4 to −3 were calculated, in a supercell of 64 atoms whose images lie 10.4 Å apart. There, at one mean-value k-point, away from Γ, VASP relaxed 55 defect structures with PBEsol, and then, with r²SCAN, the best at each charge that the defect held. A relaxation stops, often at its first step in the second functional, once it is predicted to gain under 4 meV more in the first or 8 meV in the second, and that gain is counted. One that runs out of steps may have up to 50 meV left. The size correction (after Kumagai and Oba) uses a static permittivity of 10 to 60 by axis.", "Where Co has a partly filled d or f shell, its levels are less sure, since its starting structures and spins come from semilocal functionals, and a hybrid too can misplace such a shell.", "In such a compound of W, HSE06's gap may be too wide as well as too narrow, and the levels' depths err with it.", "The remaining notes are on the crystal's structure and ground state.", "The gap in r²SCAN is typically 20 to 30% too narrow, by our tests."], "caution": "Some of these results are doubtful; see the notes after them.", "structure": {"cell": {"a": 5.285, "b": 5.193, "c": 7.742, "beta": 91.37}, "sites": [["W", "4e", 0.2458, 0.2351, 0.2139], ["O", "4e", 0.0395, 0.5372, 0.2827], ["O", "4e", 0.2482, 0.1849, 0.4941], ["O", "4e", 0.4687, 0.5315, 0.7173]], "relaxed_in": "r²SCAN", "starting_structure": "a calculated one from the Materials Project"}, "values": {"host_band_gap_eV": 3.07, "stable_charges": null, "transition_levels": [{"charges": "+4/+3", "above_valence_band_eV": 0.36, "below_conduction_band_eV": 2.71}, {"charges": "+3/+2", "above_valence_band_eV": 0.8, "below_conduction_band_eV": 2.27}, {"charges": "+2/-1", "above_valence_band_eV": null, "below_conduction_band_eV": null}], "capture_of_a_carrier": {"charge_before": 3, "captures": "electron", "zero_phonon_line_eV": 2.27, "relaxation_energy_eV": 0.97, "mean_phonon_energy_meV": 68, "huang_rhys_factor": 14.1, "classical_barrier_to_nonradiative_capture_eV": 0.44, "emission_peak_if_radiative_eV": 1.3, "emission_width_at_300_K_eV": 0.65}}, "ground_state": {"method": "r²SCAN", "program": "our DFT code", "energy_above_hull_meV_per_atom": 0, "magnetic_order": "none"}, "notes_on_the_results": {"notes": ["VASP then relaxed the perfect cell and seven of the defect's structures in HSE06, on the same lattice. The perfect cell's atoms moved by up to 0.06 Å, which gained 0.15 eV, and the defect's structures were given the same moves beforehand. The valence-band top is the perfect cell's highest level, moved by r²SCAN's step from its k-point to the true top. The gap of 3.07 eV is HSE06's by our DFT code on r²SCAN's structure, less the 0.02 eV by which relaxing narrowed it at the cell's k-point. These values leave out spin–orbit coupling, which narrows the ground state's gap by 0.02 eV.", "With r²SCAN, VASP also relaxed the states that are stable or nearly so in a larger supercell, of 160 atoms whose images lie 13.9 Å apart, and corrected them likewise. That changed their energies by +0.16 eV at +4, +0.23 eV at +3, +0.15 eV at +2, −0.24 eV at +1, −0.62 eV at 0 and −0.93 eV at −1. HSE06 wasn't run in that cell, and its energies at those charges are given the same changes. A still larger cell might move a level by up to as much again, either way.", "As the Fermi level rises through the gap, the defect's charge seems to go from +4 to +3, then +2, then −1. (+4/+3) lies 0.36 eV above the valence-band top and 2.71 eV below the conduction-band bottom. (+3/+2) lies 0.80 eV above the valence-band top and 2.27 eV below the conduction-band bottom. (+2/−1) isn't settled: at a charge of 0, a further electron may well be held like the one before it, but this method can't show by how much. The charge of −1 may not be stable at all, since the state at a charge of 0 may lie lower.", "Counting from the valence-band top, the study from r²SCAN's energies, in HSE06's gap of 3.09 eV on r²SCAN's structure, has (+4/+3) at 1.12 eV; (+3/+2) at 1.30 eV; (+2/0) at 2.69 eV; (0/−1) at 2.91 eV.", "At a charge of +3, with four unpaired electrons and 79% of the atoms' spin on one Co, it has 6 O at 1.90 to 2.29 Å. At a charge of +2, with three unpaired electrons and 93% of the atoms' spin on one Co, it has 6 O at 2.08 to 2.28 Å. At a charge of +4, with one unpaired electron and 69% of the atoms' spin on one Co, it has 6 O at 1.80 to 2.14 Å. At a charge of −1, with four unpaired electrons and 64% of the atoms' spin on one Co, it has 6 O at 2.12 to 2.24 Å.", "The defect's own relaxation in HSE06 gained 0.12 eV at +4, 0.07 eV at +3, 0.04 eV at +2, 0.06 eV at +1, 0.15 eV at 0, 0.04 eV at −1 and 0.23 eV at −3. At a charge of −1 a carrier has a wide orbital, which in so small a cell gains up to 0.15 eV too much by exchange with itself, so it may be bound that much less.", "At a charge of +3 the defect can capture an electron from the conduction-band bottom, which frees 2.27 eV. The atoms then move, by 3.1 amu^½ Å in mass-weighted distance, and give 0.97 eV to phonons, so the emission peaks at 1.30 eV. Of that relaxation, 0.22 eV is the correction for the cell's size, mostly for the ions' polarisation beyond it. The motion and its forces are only those within the cell. By the forces that set off that motion, the phonons' mean energy is 68 meV, and so the Huang–Rhys factor is 14. That makes the band 0.61 eV wide at half its height in the cold, and 0.65 eV at 300 K. The two states' parabolas cross 0.44 eV up, which is the classical barrier to capture without light. Any error in HSE06's gap passes into these energies. Stiff modes rule the phonons' mean energy, so the Huang–Rhys factor is a lower bound. This isn't the light of a transition within Co's own d or f shells, which wasn't calculated. In our one test, HSE06 put the emission of C in GaN 0.6 eV too low.", "These further numbers aren't settled. By HSE06's own states, at +4, +3, +2, +1, 0, −1 and −3, (+2/−1) lies 0.66 eV below the conduction-band bottom, and (+1/0) lies 0.46 eV inside the conduction band. The energy of so spread an electron depends on the cell. At its one k-point, the perfect crystal's lowest empty level lies 0.31 eV above the conduction-band bottom, and the electron gains up to 0.15 eV by exchange with itself.", "Only its likeliest places were calculated, so a lower one may have been missed. At a charge of 0 and −1 the larger supercell changed the energy by far more than is usual, so the two cells may have relaxed to different structures, and the energies and levels there are less sure. Only the nearest neighbours are listed, so longer bonds may be left out.", "In r²SCAN another spin lay about as low at a charge of +3. The hybrid may not have been run with that spin, so such a charge may be more stable than it seems here.", "This defect has no settled list of stable charges in HSE06 or DD-RSH-CAM, so the functionals aren't compared on those, or on whether it has donor or acceptor levels. Of the levels that can be compared, (+4/+3) differs most: r²SCAN and HSE06 put it 36% and 12% of the way up their gaps, and differ by 24% of the gap. Levels that aren't settled in HSE06 or DD-RSH-CAM are left out of this comparison, and the functionals may differ more on those. These results aren't independent: each hybrid starts from r²SCAN's structures and spins and tries no other charge, and r²SCAN takes HSE06's band edges."]}, "run_times": {"this_property": ["Our DFT code, r²SCAN single point (16 atoms, 48 k-points): 5 s on 4 vCPUs (AMD EPYC).", "Our DFT code, HSE06 single point with band energies (16 atoms, 48 k-points, bands at 4 k-points): 72 s on 16 vCPUs (Intel Xeon).", "Our DFT code, r²SCAN single point with band energies (16 atoms, 96 k-points, bands at 4 k-points): 7 s on 4 vCPUs (AMD EPYC).", "Our DFT code, r²SCAN DFPT Γ-point phonons, permittivity and Born charges with their ground state (16 atoms, 72 k-points, further k-points of its own for the field's response): 84 s on 16 vCPUs (Intel Xeon).", "pydefect, finite-size charge corrections, 77 runs: 1 to 4 s each on 4 vCPUs, summing to 2.7 min.", "Its runs, timed or not, include those on the perfect crystal, and the semilocal search for the defect's structures."]}}